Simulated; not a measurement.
{"film": "amorphous In–Sn–Zn oxide (In:Sn:Zn = 3:1:2)", "defect": "one added H", "series": "Added H atoms in amorphous In–Sn–Zn oxide (In:Sn:Zn = 3:1:2), from site to site", "method": "Plane-wave PAW DFT in our DFT code, at the one k-point (¼, ¼, ¼) and at the film's own fixed lattice. r²SCAN found the structures, with the middle of a smooth cutoff at 330 eV in the searches and then at 540 eV. HSE06, DD-PBE0 and HISS are single points at those structures, at 510 eV. DD-PBE0 has 1/ε∞ = 0.251 of exact exchange, by the film's calculated ε∞, and HISS is a double range-separated hybrid. An even number of electrons was relaxed without spin, and then tested for a lower magnetic state in r²SCAN, but in the hybrids only at saddles with a narrow gap. \"HSE06, relaxed\" is no single point, but has each structure converged again in HSE06. At each charge DFT relaxed starting structures about the site, and for a full shell that stayed there a learned potential proposed more. The lowest form at the site was taken, which needn't be the lowest in the cell. Where hops were searched, it then settled, step by step, into any lower minimum that it reaches with its electrons kept, either over less than 0.2 eV or, if that minimum is no hop away, by a way no higher than its lowest hop. Values are for the settled form unless they say otherwise. H was searched throughout one sphere, of radius 3.5 Å about an O, so its forms lie at different places. At +1 it's a hydroxyl. At −1 it was searched as H⁻ on metal, and separately as a hydroxyl beside two electrons that metals trap within 4.2 Å of the H, and a level takes the lower of those in each method unless it says otherwise. That second search mostly began by drawing two metals together as the O between them made way, or by making room for a lone pair on any Sn, Sb or Ge. It had no learned potential, hops or settling, so how fast its form arises is unknown, and charge 0 wasn't started from it. A formation energy has the Fermi level at the conduction edge, counts O from ½O₂ and H from ½H₂ at rest, and has Kumagai and Oba's correction for a charge's images. A level (q/q′) is the Fermi level at which those charges tie. Levels are counted from the same method's conduction edge in the perfect cell, with its atoms at rest, so a negative one is in the gap and a positive one in the band. That edge is at Γ, from a 2×2×2 mesh. Electrons that spread over more than a quarter of the atoms are the band's, and give no value. Atoms' shares and charges, lengths and harmonic wavenumbers are r²SCAN's. A free energy adds the ideal gas and three modes for each atom that comes or goes, and no other change in the film's vibrations or edges. To see whether the glass itself had relaxed, each full shell's form was undone, with any missing O put back in the best of up to 25 holes. A form one hop away wasn't, and may include such a gain. It's the end of one of the lowest few hops, and others may end lower. A metal counts as bonded to O and to H within 2.65 and 2.45 Å for In, 2.6 and 2.35 Å for Sn and 2.5 and 2.25 Å for Zn. A bond to O is broken or made if it passes that by 0.15 Å on both sides. Coordinates are in Å from the O, the vacant site, the H or the middle of two H.", "film's_making": "The film is modelled by 6 cubic and periodic cells of 145 atoms, with no surface and no hydrogen of their own. They're fully oxidised (In at +3, Sn at +4, Zn at +2), so no cation dopes them, and they have no carriers. A learned potential cooled each from a melt, at 30 K/ps from 1,900 to 700 K, at no pressure. Its cations began mixed at random, and cells so small can't show whether they would separate. r²SCAN relaxed the cells to zero pressure, though a cube keeps a shear stress, mostly of 1 to 2 GPa, and aged them: it put a vacancy (neutral, and +2) or a proton at each O, or a hydride beside each metal atom, relaxed, undid that and relaxed again, and kept forms that were over 0.04 eV lower with no O–O or metal–metal bond. A wider search can still find lower ones. A sputtered or ALD film isn't made so, and its structure may differ.", "known_errors": "A random sample of defects was repeated, across some tens of amorphous oxides of In or Sn with various other cations. At the same structures, 34 r²SCAN levels differed in VASP by 0.03 eV, and 70 formation energies by 0.05 (root mean squares; 2 and 4% of the gap). From each method's conduction edge, 136 levels lay on average 0.53 eV higher in r²SCAN than in the RPA with G₀W₀'s edge, and 0.38 higher in HSE06 (20 and 14% of G₀W₀'s gap). DD-PBE0's and HISS's differed from the RPA's by 2 and 4% of it (root mean squares), though their gaps are 19 and 23% wider. None of those was a one-electron level, or that of a hydroxyl's own search. At 16 sites in ten oxides with other cations than In, Ga and Zn, about 50% more starts were added to r²SCAN's search for a hydroxyl at −1. Fourteen kept their energy within 0.05 eV. One came out 0.09 eV higher, and one 0.74 lower, which lowers its level by about a third of r²SCAN's gap. The following tests are of the same methods in amorphous In–Ga–Zn oxides. At 34 sites r²SCAN's search was repeated with twice the effort and another seed. Of their 60 forms, 49 kept their energy within 0.05 eV. Seven came out lower, by up to 0.4 eV (about 30% of r²SCAN's gap), and four higher, by up to 0.75. Forms in five compositions were relaxed again in cells eight times as large, in r²SCAN at the lower cutoff and with no new search. Some bare vacancies then gave their electrons to the band, and fell by 0.4 to 1.5 eV (30% of r²SCAN's gap or more), so the small cell can hold forms that a film wouldn't. They were all three neutral ones whose filled level lay within 0.3 eV of the conduction edge, three of 13 from there to 0.7, and seven of nine at +1 within 0.6, but none of 13 deeper forms. With electrons kept at the defect, 39 levels moved by 0.05 eV (root mean square; 4% of that gap), and 81 formation energies by 0.06, but 20 others, in which more than five atoms move over 0.5 Å, by 0.18 (15%). Those tests were made before the hydroxyl was searched at −1. With about twice the starts its energy stayed within 0.05 eV at 17 of 24 sites, fell at six, by up to 0.3 eV (about 25% of r²SCAN's gap), and rose at one, by 0.4. A site then also starts from the whole cell's other minima, which lowered about one in eight, by a median of 0.3 eV and up to 1.2. Others may be missed by as much. In cells eight times as large, 20 forms with two electrons trapped beside one H were relaxed again too. Five of the nine whose filled level lay over r²SCAN's conduction edge or within 0.3 eV of it gave them to the band, but none of 11 deeper ones. With their electrons kept, their levels moved by 0.05 eV (root mean square; 3% of r²SCAN's gap). With the hydroxyl, 13 r²SCAN levels differed in VASP by 0.02 eV (2% of the gap), and 11 lay on average 0.57 eV over the RPA's, HSE06's 0.36 over, DD-PBE0's 0.04 under and HISS's 0.06 over (19, 12, 1 and 2% of G₀W₀'s gap). The correction for images puts its whole charge at the H, which by a model of two point charges lowers its level by about 0.02 eV.", "lab_check": "Nothing that this method gives for defects in this film has been checked against measurements. Against six measured amorphous oxides with Sn or Mg, HSE06's gaps were on average 31% too narrow, and HISS's and DD-PBE0's 12 and 15% off (root mean squares). What follows is of the same method in oxides of In, Ga and Zn alone. We found no measured thermodynamic level or formation energy of this defect in an amorphous film, so those and their trends with composition are unchecked. r²SCAN and HSE06 make H a shallow donor in crystalline ZnO, In₂O₃ and β-Ga₂O₃, as H or muonium is observed to be, while DD-PBE0 and HISS put its (+1/−1) level 0.3 eV under β-Ga₂O₃'s conduction edge. In dense amorphous InGaZnO₄ each method makes the lowest H⁺ stabler than the lowest H⁻ up to the conduction edge, in all eight cells, and in HSE06 no neutral atom was stable at any of 58 sites, as measured carriers and muons imply. A hydroxyl beside two trapped electrons, which was searched after that check, is stabler than the cell's lowest H⁺ at the edge in one of them in DD-PBE0 and HISS, and in none in r²SCAN or HSE06. With no bar set, H⁻'s filled level there (at the 50 or so sites where it stood out from the valence band) was on average 27% shallower in HSE06 than a measured state that grows with H but may be OH's, and 3 to 6% deeper in HISS and DD-PBE0. Five of hydrogen's harmonic wavenumbers in crystalline ZnO and In₂O₃ were 5.3% from measured ones in r²SCAN (root mean square, with the stretches' anharmonicity taken out), which just misses our bar of 5%. HSE06's gap of amorphous InGaZnO₄ is 21% under measured ones, and DD-PBE0's and HISS's are 8 to 9% over.", "cell": {"atoms": "In30 Sn10 Zn20 O85", "side_Å": 12.29, "film's_density_g/cm³": 6.55}, "site": "cell 2, site 144, an O that was chosen at random, apart from its cell's others", "cell's_gap_eV": {"r²SCAN": 1.05, "HSE06": 2.12, "DD-PBE0": 2.82, "HISS": 3.04, "HSE06, relaxed": 2.2}, "calculated_static_permittivity_in_the_correction": 14.7, "charges": [{"charge": "+1", "starting_structures": "57, of which 9 went to another place or bonding", "hydrogen_is": "a hydroxyl", "hydrogen": [{"nearest_O_Å": 0.976, "next_O_Å": 2.22, "between_those_O_Å": 2.88, "nearest_O's_metals": "Sn at 2.10 Å (6 O), In at 2.26 Å (6 O), In at 2.60 Å (6 O)", "Bader_charge_e": 0.6}], "from_the_chosen_site_Å": 3.83, "film's_change": {"furthest_move": "O by 0.33 Å"}, "atoms_within_3.5_Å_xyz": "H 0.00 0.00 0.00; O -0.60 -0.35 -0.69; O -0.45 0.00 2.17; O 1.44 -1.64 0.76; O -0.10 2.33 0.06; Sn -0.10 -2.36 -0.35; In -1.95 1.45 -0.91; O 2.18 0.46 -1.58; Zn 1.71 2.11 -0.71; Zn -2.20 -0.77 1.68; O -2.41 1.28 1.22; Sn -0.70 1.97 2.15; In 0.70 -0.15 -2.92; O 1.11 -2.08 -2.04; Zn 2.85 -1.40 -0.60; O -1.03 -2.73 1.42; In 0.60 -1.67 2.75; O -0.84 1.46 -2.81", "H's_wavenumbers_cm⁻¹": [3581, 1069, 648], "formation_energy_eV": {"r²SCAN": -1.29, "HSE06": -1.12, "DD-PBE0": -0.82, "HISS": -0.72, "HSE06, relaxed": -1.08}, "of_which_the_images'_correction_in_r²SCAN_eV": 0.1, "a_lower_form_one_hop_away": {"hop": "the proton moves to another O", "barrier_in_r²SCAN_eV": 0.51, "formation_energy_eV": {"r²SCAN": -1.47, "HSE06": -1.33, "DD-PBE0": -1.03, "HISS": -1.02, "HSE06, relaxed": -1.29}}, "to_add_for_a_free_energy_eV": {"for its H, against 0.05 bar of H₂": {"100 °C": 0.44, "250 °C": 0.57}}}, {"charge": "0", "searched_without": "any start from the hydroxyl beside trapped electrons, which with one electron may be a form too, and the lowest", "starting_structures": "2, of which 1 gave electrons to the conduction band", "hydrogen_is": "H on metal", "hydrogen": [{"nearest_O_Å": 2.249, "its_metals": "Zn at 1.75 Å (4 O), In at 2.37 Å (6 O)", "Bader_charge_e": -0.12}], "from_the_chosen_site_Å": 2.54, "film's_change": {"furthest_move": "O by 0.54 Å", "move_over_0.5_Å": "1 O", "bonds_broken": "1 In–O", "bonds_made": "1 Zn–O"}, "formation_energy_eV": {"r²SCAN": 2.07, "HSE06": 2.34, "DD-PBE0": 2.34, "HISS": 2.44}}, {"charge": "−1", "searched_as": "H⁻ on metal", "starting_structures": "45, of which 7 went to another place or bonding and 16 gave electrons to the conduction band", "hydrogen_is": "H on metal", "hydrogen": [{"nearest_O_Å": 2.123, "its_metals": "In at 1.77 Å (4 O), In at 1.94 Å (5 O)", "Bader_charge_e": -0.36}], "from_the_chosen_site_Å": 5.6, "film's_change": {"furthest_move": "O by 1.67 Å", "move_over_0.5_Å": "4 O, 1 Zn and 1 In", "bonds_broken": "5 In–O and 2 Zn–O", "bonds_made": "3 In–O and 2 Zn–O"}, "atoms_within_3.5_Å_xyz": "H 0.00 0.00 0.00; In -1.37 1.04 0.41; In -0.31 -1.15 -1.54; O 2.00 0.40 0.57; O -2.20 0.00 -1.48; O 1.58 -2.02 -1.04; O 1.12 0.22 -2.53; O -0.12 2.04 1.95; O -1.73 -2.32 -0.22; In 2.43 1.55 -1.13; O -2.38 0.18 2.03; O -0.67 -1.70 2.88; In 2.03 1.67 2.22; In 3.20 -1.29 0.34", "H's_wavenumbers_cm⁻¹": [1642, 1089, 441], "highest_filled_Kohn–Sham_level_with_over_8%_on_H,_where_near_or_over_the_valence_edge_eV": {"HSE06": -1.95, "HISS": -2.82}, "formation_energy_eV": {"r²SCAN": 1.3, "HSE06": 1.1, "DD-PBE0": 0.78, "HISS": 0.62, "HSE06, relaxed": 1.05}, "of_which_the_images'_correction_in_r²SCAN_eV": 0.1}, {"charge": "−1", "searched_as": "a hydroxyl beside two trapped electrons", "starting_structures": "124, of which 8 went to another place or bonding, 78 gave electrons to the conduction band and 4 trapped their charge elsewhere in the film", "hydrogen_is": "a hydroxyl", "hydrogen": [{"nearest_O_Å": 0.995, "next_O_Å": 1.71, "between_those_O_Å": 2.6, "nearest_O's_metals": "Sn at 2.13 Å (6 O), In at 2.17 Å (6 O)", "Bader_charge_e": 0.62}], "trapped_electrons": {"of_the_highest_filled_level": "In with 4 O has 22% (and gains 0.67 e), In with 5 O has 11% (and gains 0.32 e)", "closest_of_those_metals": "In–In at 2.79 Å, against 3.12 in the perfect film"}, "from_the_chosen_site_Å": 2.74, "film's_change": {"furthest_move": "O by 1.58 Å", "move_over_0.5_Å": "5 O, 1 Zn and 1 In", "bonds_broken": "6 In–O and 4 Zn–O", "bonds_made": "4 In–O and 2 Zn–O"}, "atoms_within_3.5_Å_xyz": "H 0.00 0.00 0.00; O 0.96 -0.12 0.22; O -1.24 1.07 -0.47; Zn -0.19 2.26 0.68; Sn 2.09 0.57 -1.46; O 0.55 -0.30 -2.59; In 1.93 -2.00 0.70; In -1.36 0.71 -2.53; Zn -0.06 -2.16 -2.12; In -2.94 1.21 0.71; O -1.97 -1.55 -2.20; O -1.34 2.09 2.24; O 1.64 2.76 0.97; O -2.64 -0.60 1.99; O 0.68 -3.24 -0.73", "H's_wavenumbers_cm⁻¹": [3120, 1016, 924], "trapped_electrons'_Kohn–Sham_level_eV": {"r²SCAN": 0.1, "HSE06": -0.34, "DD-PBE0": -0.98, "HISS": -0.74}, "formation_energy_eV": {"r²SCAN": 0.44, "HSE06": 0.17, "DD-PBE0": -0.13, "HISS": -0.2}, "relaxed_at_+1,_in_r²SCAN_at_the_lower_cutoff": {"over_the_form_given_at_+1_eV": 0.87, "film's_furthest_atom_from_its_first_place_Å": 1.38}}], "level_(+1/−1)_from_the_conduction_edge_eV": {"r²SCAN": 0.86, "HSE06": 0.65, "DD-PBE0": 0.34, "HISS": 0.26}, "that_level_with_each_form_at_−1_eV": {"searched as H⁻ on metal": {"r²SCAN": 1.29, "HSE06": 1.11, "DD-PBE0": 0.8, "HISS": 0.67, "HSE06, relaxed": 1.06}, "searched as a hydroxyl beside two trapped electrons": {"r²SCAN": 0.86, "HSE06": 0.65, "DD-PBE0": 0.34, "HISS": 0.26}}, "that_level_with_the_lower_forms_one_hop_away_eV": {"r²SCAN": 0.96, "HSE06": 0.75, "DD-PBE0": 0.45, "HISS": 0.41}, "stable_charge_at_the_conduction_edge,_before_any_hop": {"r²SCAN": "+1", "HSE06": "+1", "DD-PBE0": "+1", "HISS": "+1"}, "those_methods_agree_on_it": true, "notes": ["At charge +1, it settled outside the places or the bonding that were searched, and the values are for where it went.", "At charge 0, in relaxed HSE06, the electrons lie in the conduction band, so there is no value.", "At charge 0, the program warns of gap_may_close in relaxed HSE06.", "At charge 0, relaxing in HSE06 led to another structure, with a move of 1.5 Å, so that has no value.", "In the first form at −1, it settled outside the places or the bonding that were searched, and the values are for where it went.", "In the first form at −1, the film doesn't go back once the defect is undone, but in r²SCAN stays 0.10 eV over where it began.", "In the second form at −1, in r²SCAN, the highest filled level lies over the conduction edge or within 0.3 eV of it, so in a larger cell the band may take its electrons.", "In the second form at −1, relaxing in HSE06 led to another structure, with a move of 0.7 Å, so that has no value.", "In the second form at −1, the film doesn't go back once the defect is undone, but in r²SCAN stays 0.10 eV over where it began."], "note_on_the_runs": "A run of rough relaxations has up to four, with the time of all and the steps of the longest.", "run_times": ["rough r²SCAN relaxations of a search, in our DFT code, 70 runs (145 to 146 atoms): 47 to 1,235 s each on 4 vCPUs (AMD EPYC, Intel Xeon).", "relaxations with a learned potential, and not DFT, 2 runs (146 atoms): 7 to 8 s each on one shared H100.", "r²SCAN relaxation and single point, in our DFT code, 7 runs (145 to 146 atoms): 126 to 575 s each on 8 vCPUs (AMD EPYC, Intel Xeon).", "single points in HSE06, DD-PBE0, HISS, with the search for lower states, in our DFT code, 5 runs (145 to 146 atoms): 39 to 70 s each on one H100.", "HSE06 relaxation and single point, in our DFT code, 5 runs (145 to 146 atoms): 22 to 72 s each on one H100.", "r²SCAN force constants by finite differences, in our DFT code, 3 runs (146 atoms): 153 to 292 s each on 8 vCPUs (AMD EPYC).", "the molecule H₂ in each method, in our DFT code (2 atoms): 128 s on 8 vCPUs (AMD EPYC).", "single points in r²SCAN, HSE06, DD-PBE0, HISS, with the search for lower states, in our DFT code (145 atoms): 120 s on one H100.", "single points in HSE06, with the search for lower states, in our DFT code (145 atoms): 35 s on one H100."]}